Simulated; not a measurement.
{"subject": "A step of wet etching: the Si–N bond of Si(NH₂)F₂–NHSiH₃, attacked in water by OH⁻, with 3 further water molecules", "context": "The cluster is a free molecule that stands for one site of silicon nitride, with no lattice to hold it. The etchant is met in TMAH, KOH and ammonia baths. Clusters and etchants are crossed systematically, so this needn't be a workable etch, and one step's rate isn't a film's etch rate.", "cluster_smiles": "N[Si:1](F)(F)[NH:2][SiH3]", "etchant_smiles": "[OH-:3]", "numbered_atoms": "1 is the centre, 2 leaves it, and 3 or an atom like it attacks. Protons on N, O, S and halogens are free to move, so the names are of the starting forms.", "total_charge": -1, "method": {"search": "A learned potential (OrbMol-v2), with a correction for the solvent that we fitted to DFT, searched at random for the complexes, intermediates and saddles, with protons passing directly or by way of the other molecules. It kept only paths on which the named etchant breaks the named bond, though a water may bind the centre too, and which leave the cluster's other bonds whole. So an attack by another of the molecules, on another bond or on a capping group may be faster. Most of that search ran on a quicker network that we taught to copy the potential, which then refined the lowest. All structures are closed shells, so no path by way of radicals, or of the solid's own electrons and holes, was searched.", "structures_and_vibrations": "B3LYP-D4 in PySCF, in a C-PCM continuum of water with SMD's radii (but at least 2 Å for metals), then converged the lowest candidates, followed each saddle downhill to both its ends by relaxations in short steps, and gave the vibrations, by differences of its forces. Its basis is def2-SVP on H to F, and def2-TZVP on heavier atoms without the main groups' f functions, with diffuse functions on N, chalcogens and halogens. Every structure, vibration and energy here is from DFT or beyond. ", "energies": "Final energies are single points by PySCF, in the def2-TZVPD basis with density fitting, in SMD's continuum of water at 25 °C, with SMD18's radii for Br and I and at least 2 Å for each metal. Elements past Kr have def2's scalar-relativistic core potentials, and there is no other relativity, no spin–orbit coupling and no counterpoise correction. The second continuum is C-PCM, with 1.2 times the van der Waals radii (1.32 Å for H, and at least 2.4 Å for metals) and no surface tensions. The values in a vacuum are on the same structures. There most ions with two or more negative charges don't bind their last electrons, which only the basis holds in. CCSD(T) is a composite estimate of its basis limit in a vacuum, with ωB97M-V's solvation energy added: Hartree–Fock in quadruple zeta, MP2's correlation extrapolated from triple and quadruple zeta (both by PySCF), and Psi4's DLPNO-CCSD(T) less its local MP2 in triple zeta, with its normal cut-offs, but for a tight one on pairs and looser ones on triples. The bases are jun-cc-pV(n+d)Z for H, B to F and Al to Cl, cc-pwCVnZ for the d block, and aug-cc-pwCVnZ less its highest diffuse shell for the heavier p block, with core potentials from Cu on. The d block's outer cores and the heavier p block's d shells are correlated, and other cores are frozen. On 14 small reactions of ours, the local approximation was 0.014 eV (0.6% of their mean size) from canonical CCSD(T) on average, and at most 0.04 eV (3%), and bound every complex a little too weakly.", "charges_and_bond_orders": "Charges, Wiberg's bond orders (both in intrinsic atomic orbitals) and frontier levels are ωB97M-V's in SMD. Atoms are numbered by their lines in that point's own structure, and angles are in degrees.", "free_energies": "A free energy adds to each method's energy the zero-point and thermal terms of a rigid rotor and harmonic oscillator, with Grimme's free-rotor entropy for soft modes, at 1 mol/L. Each state is the lowest arrangement that was found for it, with no symmetry number or entropy of conformers, so values are for one bond. Changes of conformer and of hydrogen bonds, the moves of protons away from an intermediate's centre or within the reactants' and products' complexes, and a metal's uptake of water are all taken to be fast.", "barriers_and_rates": "The barrier is the largest rise in free energy along the path, from the separate reactants, their complex, or any intermediate that is reached before that rise's top. B3LYP-D4, with estimated thermal terms, judges which minima off the path are so reached. But where such a minimum seemed deep enough to raise the barrier, and its way in lay within about 30 kJ/mol of that top, ωB97M-V at 25 °C settles it for all methods. Every method's barrier is along the path that is lowest by ωB97M-V, which needn't be its own lowest. Rates are Eyring's, with no tunnelling or recrossing. The continuum is that of pure water at 25 °C at every temperature, which is a rough stand-in for a hot or concentrated bath, and its own entropy is counted in the energy. Bringing molecules together costs a gas's entropy here, so a barrier from the separate reactants probably grows too fast with temperature, by roughly 15 kJ/mol in 100 K, and these rates give no reliable activation energy."}, "known_errors": "These calculations missed their check against measurements, in every method. On 31 measured rates of molecules in water, ωB97M-V's barriers are 13 kJ/mol (17%) off on average, which is over a hundredfold in rate. It orders 49 of 53 clearly different pairs of molecules' rates rightly, but its differences are about as far off as the measured ones are large. Against 19 etch rates of Si, Ge and their compounds, each taken as one site's barrier, it's 27 kJ/mol (30%) off, and orders only 16 of 21 clear pairs rightly, so it doesn't predict selectivities. Its 22 activation energies are 30 kJ/mol (51%) too low on average. No molecule tested an oxidation, fluoride's attack on Si, or any bond of Si or Ge but Si–O, and nothing tested HfO₂, ZrO₂, a low-k film or any III–V compound but AlN. For Si–N bonds, ωB97M-V's barriers are 38 kJ/mol (40%) too low on average against six etch rates of silicon nitride, and they wrongly make it faster than silica in dilute HF. Water's own path also runs in such a bath, so a barrier above water's doesn't mean that this etchant slows the step. In our own tests, three new searches in place of the one, with an earlier and less thorough way of following them up, moved 102 barriers by 4 kJ/mol (6%) on average, 13 of them by over 10, and by at most 26. Converging and vibrating the structures again in a triple-zeta basis on every atom moved 21 smaller cases' barriers by 1.2 kJ/mol (1.4%) on average, and by at most 4. The forces leave out the grid's response. Adding it, on a finer grid, moved 34 structures' free energies by 0.3 kJ/mol on average (0.4% of a typical barrier), and by at most 3.", "separate_reactants": {"about": "The zero of every level is the cluster alone at 1 mol/L, and the etchant together with its waters at 1 mol/L, each in the continuum.", "cluster": {"centre": "Si2", "centre's_charge": 1.97, "centre's_neighbours": [{"atoms": "Si2–N5", "group": "NH(Si), which leaves", "length_ang": 1.686, "bond_order": 0.83, "charge": -1.21, "hydrogen_bonds_accepted": 0}, {"atoms": "Si2–N1", "group": "NH₂", "length_ang": 1.676, "bond_order": 0.87, "charge": -1.06, "hydrogen_bonds_accepted": 0, "angle_from_the_leaving_atom": 112}, {"atoms": "Si2–F3", "group": "F", "length_ang": 1.616, "bond_order": 0.62, "charge": -0.59, "hydrogen_bonds_accepted": 0, "angle_from_the_leaving_atom": 107}, {"atoms": "Si2–F4", "group": "F", "length_ang": 1.615, "bond_order": 0.62, "charge": -0.59, "hydrogen_bonds_accepted": 0, "angle_from_the_leaving_atom": 114}], "highest_filled_eV": -10.246, "lowest_empty_eV": 0.798}, "etchant_with_its_waters": {"molecules": "OH⁻ + 3 H₂O", "highest_filled_eV": -9.85}}, "mechanism": "associative: the centre takes a new group, and the bond breaks afterwards", "lowest_path_found": [{"point": "the reactants' complex", "molecules": "Si₂H₅N₂F₂⁻ + 4 H₂O", "free_energy_at_25_C_kJ_per_mol": {"ωB97M-V": 28.6, "PBE0-D3(BJ)": 24.4, "r²SCAN-D4": 23.3, "LC-ωPBE-D3(BJ)": 35.2, "CCSD(T)": 27.1, "ωB97M-V in C-PCM": 26.7}, "energy_without_thermal_terms_by_ωB97M-V_kJ_per_mol": -45.0, "centre": "Si2", "centre's_charge": 1.89, "centre's_neighbours": [{"atoms": "Si2–N5", "group": "N(Si), which leaves", "length_ang": 1.638, "bond_order": 1.02, "charge": -1.39, "hydrogen_bonds_accepted": 2}, {"atoms": "Si2–N1", "group": "NH₂", "length_ang": 1.717, "bond_order": 0.78, "charge": -1.03, "hydrogen_bonds_accepted": 1, "angle_from_the_leaving_atom": 114}, {"atoms": "Si2–F3", "group": "F", "length_ang": 1.636, "bond_order": 0.59, "charge": -0.6, "hydrogen_bonds_accepted": 0, "angle_from_the_leaving_atom": 114}, {"atoms": "Si2–F4", "group": "F", "length_ang": 1.633, "bond_order": 0.59, "charge": -0.6, "hydrogen_bonds_accepted": 0, "angle_from_the_leaving_atom": 115}]}, {"point": "saddle 1", "what": "Between the two ends of its descents, Si2–O9 forms and H20 moves from O9 to O8.", "unstable_mode_per_cm": "56i", "that_mode_mostly_changes": ["Si2–O9"], "free_energy_at_25_C_kJ_per_mol": {"ωB97M-V": 44.3, "PBE0-D3(BJ)": 45.3, "r²SCAN-D4": 39.6, "LC-ωPBE-D3(BJ)": 50.4, "CCSD(T)": 48.9, "ωB97M-V in C-PCM": 41.2}, "energy_without_thermal_terms_by_ωB97M-V_kJ_per_mol": -26.1, "centre": "Si2", "centre's_charge": 1.94, "centre's_neighbours": [{"atoms": "Si2–N5", "group": "NH(Si), which leaves", "length_ang": 1.685, "bond_order": 0.83, "charge": -1.23, "hydrogen_bonds_accepted": 0}, {"atoms": "Si2–N1", "group": "NH₂", "length_ang": 1.703, "bond_order": 0.81, "charge": -1.04, "hydrogen_bonds_accepted": 1, "angle_from_the_leaving_atom": 119}, {"atoms": "Si2–F3", "group": "F", "length_ang": 1.629, "bond_order": 0.6, "charge": -0.6, "hydrogen_bonds_accepted": 0, "angle_from_the_leaving_atom": 104}, {"atoms": "Si2–F4", "group": "F", "length_ang": 1.619, "bond_order": 0.62, "charge": -0.58, "hydrogen_bonds_accepted": 0, "angle_from_the_leaving_atom": 113}, {"atoms": "Si2–O9", "group": "OH₂", "length_ang": 2.788, "bond_order": 0.09, "charge": -0.84, "hydrogen_bonds_accepted": 0, "angle_from_the_leaving_atom": 80}], "other_changing_bonds": [{"atoms": "O8–H20", "length_ang": 1.56, "bond_order": 0.19}, {"atoms": "O9–H20", "length_ang": 1.022, "bond_order": 0.67}]}, {"point": "intermediate 1", "what": "an adduct", "molecules": "Si₂H₇N₂OF₂⁻ + 3 H₂O", "free_energy_at_25_C_kJ_per_mol": {"ωB97M-V": -44.6, "PBE0-D3(BJ)": -36.9, "r²SCAN-D4": -44.2, "LC-ωPBE-D3(BJ)": -38.2, "CCSD(T)": -41.7, "ωB97M-V in C-PCM": -47.2}, "energy_without_thermal_terms_by_ωB97M-V_kJ_per_mol": -130.5, "centre": "Si2", "centre's_charge": 1.86, "centre's_neighbours": [{"atoms": "Si2–N5", "group": "NH(Si), which leaves", "length_ang": 1.736, "bond_order": 0.74, "charge": -1.19, "hydrogen_bonds_accepted": 0}, {"atoms": "Si2–N1", "group": "NH₂", "length_ang": 1.751, "bond_order": 0.73, "charge": -1.01, "hydrogen_bonds_accepted": 1, "angle_from_the_leaving_atom": 124}, {"atoms": "Si2–F3", "group": "F", "length_ang": 1.728, "bond_order": 0.46, "charge": -0.65, "hydrogen_bonds_accepted": 0, "angle_from_the_leaving_atom": 91}, {"atoms": "Si2–F4", "group": "F", "length_ang": 1.765, "bond_order": 0.44, "charge": -0.65, "hydrogen_bonds_accepted": 1, "angle_from_the_leaving_atom": 91}, {"atoms": "Si2–O9", "group": "OH", "length_ang": 1.7, "bond_order": 0.65, "charge": -0.88, "hydrogen_bonds_accepted": 1, "angle_from_the_leaving_atom": 119}]}, {"point": "saddle 2", "what": "Between the two ends of its descents, H21 moves from O9 to N5.", "unstable_mode_per_cm": "939i", "that_mode_mostly_changes": ["O9–H21", "N5–H21"], "free_energy_at_25_C_kJ_per_mol": {"ωB97M-V": 7.6, "PBE0-D3(BJ)": 7.6, "r²SCAN-D4": -1.6, "LC-ωPBE-D3(BJ)": 7.8, "CCSD(T)": 11.9, "ωB97M-V in C-PCM": 4.6}, "energy_without_thermal_terms_by_ωB97M-V_kJ_per_mol": -62.7, "centre": "Si2", "centre's_charge": 1.88, "centre's_neighbours": [{"atoms": "Si2–N5", "group": "NH₂(Si), which leaves", "length_ang": 1.909, "bond_order": 0.49, "charge": -1.04, "hydrogen_bonds_accepted": 0}, {"atoms": "Si2–N1", "group": "NH₂", "length_ang": 1.707, "bond_order": 0.83, "charge": -1.05, "hydrogen_bonds_accepted": 0, "angle_from_the_leaving_atom": 92}, {"atoms": "Si2–F3", "group": "F", "length_ang": 1.661, "bond_order": 0.56, "charge": -0.62, "hydrogen_bonds_accepted": 0, "angle_from_the_leaving_atom": 90}, {"atoms": "Si2–F4", "group": "F", "length_ang": 1.725, "bond_order": 0.49, "charge": -0.66, "hydrogen_bonds_accepted": 0, "angle_from_the_leaving_atom": 177}, {"atoms": "Si2–O7", "group": "OH", "length_ang": 1.691, "bond_order": 0.66, "charge": -0.89, "hydrogen_bonds_accepted": 1, "angle_from_the_leaving_atom": 88}], "other_changing_bonds": [{"atoms": "N5–H21", "length_ang": 1.241, "bond_order": 0.49}, {"atoms": "O9–H21", "length_ang": 1.289, "bond_order": 0.37}]}, {"point": "intermediate 2", "what": "an adduct", "molecules": "Si₂H₈N₂OF₂ + OH⁻ + 2 H₂O", "free_energy_at_25_C_kJ_per_mol": {"ωB97M-V": 5.8, "PBE0-D3(BJ)": 7.9, "r²SCAN-D4": -0.9, "LC-ωPBE-D3(BJ)": 8.5, "CCSD(T)": 10.7, "ωB97M-V in C-PCM": 2.7}, "energy_without_thermal_terms_by_ωB97M-V_kJ_per_mol": -71.7, "centre": "Si2", "centre's_charge": 1.89, "centre's_neighbours": [{"atoms": "Si2–N5", "group": "NH₂(Si), which leaves", "length_ang": 2.032, "bond_order": 0.39, "charge": -0.96, "hydrogen_bonds_accepted": 0}, {"atoms": "Si2–N1", "group": "NH₂", "length_ang": 1.717, "bond_order": 0.8, "charge": -1.05, "hydrogen_bonds_accepted": 0, "angle_from_the_leaving_atom": 88}, {"atoms": "Si2–F3", "group": "F", "length_ang": 1.656, "bond_order": 0.56, "charge": -0.62, "hydrogen_bonds_accepted": 0, "angle_from_the_leaving_atom": 84}, {"atoms": "Si2–F4", "group": "F", "length_ang": 1.699, "bond_order": 0.51, "charge": -0.65, "hydrogen_bonds_accepted": 0, "angle_from_the_leaving_atom": 173}, {"atoms": "Si2–O9", "group": "OH", "length_ang": 1.642, "bond_order": 0.77, "charge": -0.97, "hydrogen_bonds_accepted": 0, "angle_from_the_leaving_atom": 92}]}, {"point": "saddle 3", "what": "Between the two ends of its descents, Si2–N5 breaks and H20 moves from O9 to O8.", "unstable_mode_per_cm": "552i", "that_mode_mostly_changes": ["O9–H20", "O8–H20"], "free_energy_at_25_C_kJ_per_mol": {"ωB97M-V": 6.5, "PBE0-D3(BJ)": 9.3, "r²SCAN-D4": -0.5, "LC-ωPBE-D3(BJ)": 10.5, "CCSD(T)": 13.4, "ωB97M-V in C-PCM": 5.9}, "energy_without_thermal_terms_by_ωB97M-V_kJ_per_mol": -62.1, "centre": "Si2", "centre's_charge": 1.86, "centre's_neighbours": [{"atoms": "Si2–N5", "group": "NH₂(Si), which leaves", "length_ang": 2.142, "bond_order": 0.31, "charge": -0.96, "hydrogen_bonds_accepted": 0}, {"atoms": "Si2–N1", "group": "NH₂", "length_ang": 1.725, "bond_order": 0.78, "charge": -1.05, "hydrogen_bonds_accepted": 0, "angle_from_the_leaving_atom": 86}, {"atoms": "Si2–F3", "group": "F", "length_ang": 1.66, "bond_order": 0.55, "charge": -0.62, "hydrogen_bonds_accepted": 0, "angle_from_the_leaving_atom": 82}, {"atoms": "Si2–F4", "group": "F", "length_ang": 1.707, "bond_order": 0.5, "charge": -0.66, "hydrogen_bonds_accepted": 0, "angle_from_the_leaving_atom": 170}, {"atoms": "Si2–O9", "group": "O", "length_ang": 1.605, "bond_order": 0.91, "charge": -1.08, "hydrogen_bonds_accepted": 1, "angle_from_the_leaving_atom": 91}], "other_changing_bonds": [{"atoms": "O8–H20", "length_ang": 1.165, "bond_order": 0.48}, {"atoms": "O9–H20", "length_ang": 1.256, "bond_order": 0.38}]}, {"point": "the products' complex", "molecules": "SiH₄NO₂F₂⁻ + SiH₅N + 2 H₂O", "free_energy_at_25_C_kJ_per_mol": {"ωB97M-V": -65.7, "PBE0-D3(BJ)": -54.8, "r²SCAN-D4": -64.7, "LC-ωPBE-D3(BJ)": -58.6, "CCSD(T)": -63.7, "ωB97M-V in C-PCM": -70.4}, "energy_without_thermal_terms_by_ωB97M-V_kJ_per_mol": -144.2, "centre": "Si2", "centre's_charge": 1.89, "centre's_neighbours": [{"atoms": "Si2–N5", "group": "NH₂(Si), which leaves", "length_ang": 3.819, "bond_order": 0, "charge": -1.01, "hydrogen_bonds_accepted": 1}, {"atoms": "Si2–N1", "group": "NH₂", "length_ang": 1.719, "bond_order": 0.81, "charge": -1.05, "hydrogen_bonds_accepted": 0}, {"atoms": "Si2–F3", "group": "F", "length_ang": 1.718, "bond_order": 0.47, "charge": -0.67, "hydrogen_bonds_accepted": 0}, {"atoms": "Si2–F4", "group": "F", "length_ang": 1.749, "bond_order": 0.46, "charge": -0.67, "hydrogen_bonds_accepted": 0}, {"atoms": "Si2–O7", "group": "OH", "length_ang": 1.706, "bond_order": 0.64, "charge": -0.89, "hydrogen_bonds_accepted": 1}, {"atoms": "Si2–O9", "group": "OH", "length_ang": 1.686, "bond_order": 0.67, "charge": -0.91, "hydrogen_bonds_accepted": 1}]}], "barrier": {"at_25_C_kJ_per_mol": {"ωB97M-V": 52.2, "PBE0-D3(BJ)": 48.6, "r²SCAN-D4": 47.7, "LC-ωPBE-D3(BJ)": 52.7, "CCSD(T)": 55.6, "ωB97M-V in C-PCM": 53.1}, "range_over_the_methods_kJ_per_mol": 7.9, "that_range_as_percent_of_ωB97M-V's_barrier": 15, "by_ωB97M-V_it_runs": "from intermediate 1 to saddle 2", "its_parts_by_ωB97M-V_kJ_per_mol": {"energy_in_a_vacuum": 93.3, "the_continuum": -25.5, "zero_point_energy": -14.4, "thermal_enthalpy": -0.4, "minus_T_times_entropy": -0.9}, "the_same_rise_by_the_structures'_B3LYP-D4_kJ_per_mol": 48.8}, "rates": [{"celsius": 25, "barrier_by_ωB97M-V_kJ_per_mol": 52.2, "log10_of_the_rate_per_second_with_1_mol_per_L_of_etchant": {"ωB97M-V": 3.6, "PBE0-D3(BJ)": 4.3, "r²SCAN-D4": 4.4, "LC-ωPBE-D3(BJ)": 3.6, "CCSD(T)": 3.1, "ωB97M-V in C-PCM": 3.5}}, {"celsius": 80, "barrier_by_ωB97M-V_kJ_per_mol": 55.4, "log10_of_the_rate_per_second_with_1_mol_per_L_of_etchant": {"ωB97M-V": 4.7, "PBE0-D3(BJ)": 4.5, "r²SCAN-D4": 5.4, "LC-ωPBE-D3(BJ)": 3.8, "CCSD(T)": 4.0, "ωB97M-V in C-PCM": 5.1}}], "another_path": {"mechanism": "associative: the centre takes a new group, and the bond breaks afterwards", "points": ["the reactants' complex", {"point": "saddle 4", "what": "Between the two ends of its descents, Si2–O8 forms.", "unstable_mode_per_cm": "69i", "that_mode_mostly_changes": ["Si2–O8"], "free_energy_at_25_C_kJ_per_mol": {"ωB97M-V": 48.2, "PBE0-D3(BJ)": 53.0, "r²SCAN-D4": 43.6, "LC-ωPBE-D3(BJ)": 57.1, "CCSD(T)": 54.0, "ωB97M-V in C-PCM": 43.8}, "energy_without_thermal_terms_by_ωB97M-V_kJ_per_mol": -19.3, "centre": "Si2", "centre's_charge": 1.92, "centre's_neighbours": [{"atoms": "Si2–N5", "group": "NH(Si), which leaves", "length_ang": 1.692, "bond_order": 0.81, "charge": -1.23, "hydrogen_bonds_accepted": 0}, {"atoms": "Si2–N1", "group": "NH₂", "length_ang": 1.689, "bond_order": 0.86, "charge": -1.05, "hydrogen_bonds_accepted": 0, "angle_from_the_leaving_atom": 124}, {"atoms": "Si2–F3", "group": "F", "length_ang": 1.621, "bond_order": 0.61, "charge": -0.59, "hydrogen_bonds_accepted": 0, "angle_from_the_leaving_atom": 112}, {"atoms": "Si2–F4", "group": "F", "length_ang": 1.635, "bond_order": 0.58, "charge": -0.6, "hydrogen_bonds_accepted": 0, "angle_from_the_leaving_atom": 103}, {"atoms": "Si2–O8", "group": "OH₂", "length_ang": 2.737, "bond_order": 0.09, "charge": -0.81, "hydrogen_bonds_accepted": 0, "angle_from_the_leaving_atom": 84}]}, {"point": "intermediate 3", "what": "an adduct", "molecules": "Si₂H₈N₂OF₂ + OH⁻ + 2 H₂O", "free_energy_at_25_C_kJ_per_mol": {"ωB97M-V": 30.1, "PBE0-D3(BJ)": 30.8, "r²SCAN-D4": 19.6, "LC-ωPBE-D3(BJ)": 32.5, "CCSD(T)": 37.0, "ωB97M-V in C-PCM": 27.5}, "energy_without_thermal_terms_by_ωB97M-V_kJ_per_mol": -42.2, "centre": "Si2", "centre's_charge": 1.87, "centre's_neighbours": [{"atoms": "Si2–N5", "group": "NH(Si), which leaves", "length_ang": 1.731, "bond_order": 0.75, "charge": -1.19, "hydrogen_bonds_accepted": 0}, {"atoms": "Si2–N1", "group": "NH₂", "length_ang": 1.707, "bond_order": 0.83, "charge": -1.05, "hydrogen_bonds_accepted": 0, "angle_from_the_leaving_atom": 127}, {"atoms": "Si2–F3", "group": "F", "length_ang": 1.708, "bond_order": 0.49, "charge": -0.64, "hydrogen_bonds_accepted": 0, "angle_from_the_leaving_atom": 92}, {"atoms": "Si2–F4", "group": "F", "length_ang": 1.652, "bond_order": 0.56, "charge": -0.61, "hydrogen_bonds_accepted": 0, "angle_from_the_leaving_atom": 114}, {"atoms": "Si2–O9", "group": "OH₂", "length_ang": 1.902, "bond_order": 0.4, "charge": -0.74, "hydrogen_bonds_accepted": 0, "angle_from_the_leaving_atom": 91}]}, {"point": "saddle 5", "what": "Between the two ends of its descents, H17 moves from O7 to O9 and H20 moves from O8 to O7.", "unstable_mode_per_cm": "693i", "that_mode_mostly_changes": ["O9–H17", "O7–H17"], "free_energy_at_25_C_kJ_per_mol": {"ωB97M-V": 27.5, "PBE0-D3(BJ)": 27.8, "r²SCAN-D4": 14.6, "LC-ωPBE-D3(BJ)": 30.0, "CCSD(T)": 35.0, "ωB97M-V in C-PCM": 22.1}, "energy_without_thermal_terms_by_ωB97M-V_kJ_per_mol": -40.7, "note": "By ωB97M-V, with the thermal terms, it lies under a neighbouring minimum, and so is no barrier from that side.", "centre": "Si2", "centre's_charge": 1.87, "centre's_neighbours": [{"atoms": "Si2–N5", "group": "NH(Si), which leaves", "length_ang": 1.731, "bond_order": 0.75, "charge": -1.2, "hydrogen_bonds_accepted": 0}, {"atoms": "Si2–N1", "group": "NH₂", "length_ang": 1.709, "bond_order": 0.82, "charge": -1.05, "hydrogen_bonds_accepted": 0, "angle_from_the_leaving_atom": 127}, {"atoms": "Si2–F3", "group": "F", "length_ang": 1.655, "bond_order": 0.56, "charge": -0.62, "hydrogen_bonds_accepted": 0, "angle_from_the_leaving_atom": 114}, {"atoms": "Si2–F4", "group": "F", "length_ang": 1.712, "bond_order": 0.48, "charge": -0.64, "hydrogen_bonds_accepted": 0, "angle_from_the_leaving_atom": 91}, {"atoms": "Si2–O8", "group": "OH₂", "length_ang": 1.892, "bond_order": 0.41, "charge": -0.75, "hydrogen_bonds_accepted": 0, "angle_from_the_leaving_atom": 91}], "other_changing_bonds": [{"atoms": "O7–H17", "length_ang": 1.154, "bond_order": 0.49}, {"atoms": "O7–H20", "length_ang": 1.486, "bond_order": 0.23}, {"atoms": "O8–H20", "length_ang": 1.047, "bond_order": 0.62}, {"atoms": "O9–H17", "length_ang": 1.285, "bond_order": 0.38}]}, "intermediate 1", "saddle 2", "intermediate 2", "saddle 3", "the products' complex"], "barrier_at_25_C_kJ_per_mol": {"ωB97M-V": 52.2, "PBE0-D3(BJ)": 53.0, "r²SCAN-D4": 47.7, "LC-ωPBE-D3(BJ)": 57.1, "CCSD(T)": 55.6, "ωB97M-V in C-PCM": 53.1}}, "other_minima": [{"point": "intermediate 4", "what": "an adduct", "molecules": "Si₂H₇N₂OF₂⁻ + 3 H₂O", "free_energy_at_25_C_kJ_per_mol": {"ωB97M-V": -44.3, "PBE0-D3(BJ)": -39.3, "r²SCAN-D4": -48.2, "LC-ωPBE-D3(BJ)": -42.2, "CCSD(T)": -42.2, "ωB97M-V in C-PCM": -41.5}, "energy_without_thermal_terms_by_ωB97M-V_kJ_per_mol": -115.1, "centre": "Si2", "centre's_charge": 1.86, "centre's_neighbours": [{"atoms": "Si2–N5", "group": "NH(Si), which leaves", "length_ang": 1.735, "bond_order": 0.74, "charge": -1.19, "hydrogen_bonds_accepted": 0}, {"atoms": "Si2–N1", "group": "NH₃", "length_ang": 2.046, "bond_order": 0.38, "charge": -0.77, "hydrogen_bonds_accepted": 0, "angle_from_the_leaving_atom": 88}, {"atoms": "Si2–F3", "group": "F", "length_ang": 1.723, "bond_order": 0.48, "charge": -0.64, "hydrogen_bonds_accepted": 0, "angle_from_the_leaving_atom": 90}, {"atoms": "Si2–F4", "group": "F", "length_ang": 1.661, "bond_order": 0.56, "charge": -0.62, "hydrogen_bonds_accepted": 0, "angle_from_the_leaving_atom": 118}, {"atoms": "Si2–O7", "group": "O", "length_ang": 1.608, "bond_order": 0.87, "charge": -1.04, "hydrogen_bonds_accepted": 3, "angle_from_the_leaving_atom": 125}], "imaginary_modes_counted_as_real_per_cm": ["38i"]}], "net_reaction": {"about": "That bond's reaction with the neutral reagent, between separate molecules in the continuum with no explicit water, each at 1 mol/L but for water, which is pure. Against eight measured equilibria, ωB97M-V's net reactions are 28 kJ/mol (109%) too favourable for the four in which HF replaces a borate's OH, and 6 (47%) off on average for the rest.", "smiles": "N[Si](F)(F)N[SiH3] + O >> N[SiH3] + N[Si](O)(F)F", "free_energy_at_25_C_kJ_per_mol": {"ωB97M-V": -32.6, "PBE0-D3(BJ)": -29.9, "r²SCAN-D4": -35.5, "LC-ωPBE-D3(BJ)": -28.6, "CCSD(T)": -31.8, "ωB97M-V in C-PCM": -37.2}, "energy_without_thermal_terms_by_ωB97M-V_kJ_per_mol": -17.5}, "other_saddles_or_held_points": {"about": "These are the structures' own B3LYP-D4 energies, with no thermal terms, above the reactants' complex. None is on the paths above.", "list": [{"between": ["intermediate 1", "an adduct"], "is_a_saddle": true, "energy_kJ_per_mol": -40.2, "changing_bonds_ang": ["N–H 1.20", "O–H 1.34"]}, {"between": ["an adduct", "an adduct"], "is_a_saddle": true, "energy_kJ_per_mol": -33.4, "changing_bonds_ang": ["N–H 1.26", "O–H 1.27"]}, {"between": ["intermediate 4", "an adduct"], "is_a_saddle": true, "energy_kJ_per_mol": -30.9, "changing_bonds_ang": ["O–H 1.19", "O–H 1.23"]}, {"between": ["an adduct", "an adduct"], "is_a_saddle": true, "energy_kJ_per_mol": -22.9, "changing_bonds_ang": ["N–H 1.32", "O–H 1.20"]}, {"between": ["the products' complex", "an adduct"], "is_a_saddle": true, "energy_kJ_per_mol": -21.5, "changing_bonds_ang": ["Si–N 2.28"]}, {"between": ["the products' complex", "an adduct"], "is_a_saddle": true, "energy_kJ_per_mol": -21.0, "changing_bonds_ang": ["Si–N 2.46"]}, {"between": ["an adduct", "an adduct"], "is_a_saddle": true, "energy_kJ_per_mol": 2.4, "changing_bonds_ang": ["Si–O 2.62", "O–H 1.56"]}, {"between": ["the products' complex", "intermediate 1"], "is_a_saddle": true, "energy_kJ_per_mol": 8.0, "changing_bonds_ang": ["Si–N 1.95", "N–H 1.21", "O–H 1.65", "O–H 1.33"]}]}, "starts_in_the_search": 8585, "series": ["Si–NHSiH₃, with NH₂ or F on the centre, in which what changes is the number of F groups on the centre", "Si(NH₂)F₂–NHSiH₃ with each etchant"], "structures_ang": {"the separate cluster": ["N 0.248 1.161 1.427", "Si 1.192 0.328 0.321", "F 2.471 -0.463 0.915", "F 1.914 1.456 -0.581", "N 0.290 -0.795 -0.556", "Si -1.391 -0.720 -1.014", "H 0.493 2.091 1.761", "H -0.384 0.680 2.063", "H 0.787 -1.632 -0.867", "H -2.291 -1.127 0.095", "H -1.588 -1.644 -2.155", "H -1.741 0.665 -1.408"], "the reactants' complex": ["N -0.159 -2.104 0.424", "Si 0.698 -0.974 1.392", "F 2.046 -1.671 2.001", "F -0.195 -0.900 2.757", "N 0.970 0.462 0.652", "Si 2.074 1.715 0.929", "O -1.691 -0.702 -2.867", "O 0.874 0.101 -2.104", "O -2.674 -0.842 -0.218", "O -1.524 1.651 0.299", "H 0.174 -2.232 -0.532", "H -0.354 -3.019 0.833", "H 0.905 0.242 -1.111", "H 1.647 2.672 1.997", "H 2.248 2.540 -0.303", "H 3.444 1.262 1.323", "H -2.137 -0.775 -1.995", "H -0.781 -0.408 -2.631", "H 1.092 0.964 -2.486", "H -2.418 0.086 -0.007", "H -1.871 -1.353 0.050", "H -0.616 1.244 0.439", "H -1.754 2.041 1.156"], "saddle 1": ["N 1.568 -0.200 -1.761", "Si 0.672 -1.414 -0.970", "F 1.823 -2.384 -0.348", "F -0.059 -2.443 -1.984", "N -0.282 -1.004 0.357", "Si -0.128 -1.509 2.005", "O 2.122 1.841 0.269", "O -1.953 1.266 -0.033", "O -1.235 0.170 -2.245", "O -0.287 2.441 1.527", "H 2.497 -0.459 -2.095", "H 1.077 0.352 -2.461", "H -0.951 -0.211 0.233", "H 1.118 -1.022 2.655", "H -1.288 -0.957 2.747", "H -0.132 -2.990 2.122", "H 1.918 1.153 -0.403", "H -2.871 1.184 0.262", "H -1.000 1.976 0.949", "H -1.621 0.629 -1.418", "H -1.913 -0.460 -2.525", "H 1.263 2.025 0.718", "H -0.340 2.014 2.395"], "intermediate 1": ["N -0.227 -1.518 -0.291", "Si 0.227 0.146 -0.592", "F -1.422 0.563 -0.896", "F 1.904 -0.258 -0.220", "N 0.689 0.766 -2.147", "Si -0.340 1.461 -3.337", "O 2.234 -1.265 2.375", "O -0.544 -1.798 2.490", "O 0.203 1.210 0.734", "O -1.556 0.836 2.778", "H -1.098 -1.830 -0.717", "H 2.232 -0.921 1.460", "H 0.495 -2.221 -0.442", "H -1.396 0.537 -3.832", "H 0.512 1.826 -4.503", "H -1.029 2.701 -2.887", "H -0.489 -1.736 1.494", "H -2.464 0.922 2.451", "H -0.966 -0.947 2.738", "H 1.052 1.256 1.196", "H -0.980 1.033 1.996", "H 1.285 -1.470 2.538", "H 1.677 0.705 -2.386"], "saddle 2": ["N 2.052 -0.295 -0.228", "Si 0.856 -1.503 -0.064", "F 0.895 -2.509 1.257", "F 1.839 -2.638 -0.913", "N -0.305 -0.324 0.887", "Si -1.964 -0.850 1.204", "O -0.432 -1.803 -1.119", "O -1.124 0.594 -2.517", "O -0.471 1.927 -0.258", "O 1.828 3.064 0.401", "H 2.924 -0.466 -0.718", "H 1.941 0.673 0.056", "H 0.148 -0.094 1.778", "H -2.065 -2.308 1.443", "H -2.440 -0.141 2.420", "H -2.826 -0.468 0.066", "H -0.237 -2.480 -1.783", "H -0.917 1.182 -1.742", "H -0.951 -0.296 -2.149", "H -1.226 2.390 0.134", "H -0.392 0.780 0.326", "H 0.934 2.666 0.170", "H 1.934 2.899 1.349"], "intermediate 2": ["N 0.997 2.386 -0.357", "Si -0.486 1.728 0.203", "F -1.799 1.665 -0.804", "F -1.003 3.240 0.778", "N 0.033 -0.020 -0.694", "Si 0.432 -0.018 -2.437", "O 2.035 -1.360 1.070", "O -0.335 -1.538 2.075", "O -0.733 0.984 1.646", "O -2.019 -2.035 0.172", "H 1.261 3.330 -0.087", "H 1.812 1.827 -0.589", "H 0.821 -0.439 -0.166", "H 0.203 -1.379 -2.975", "H -0.422 0.953 -3.147", "H 1.860 0.340 -2.567", "H 1.144 -1.513 1.543", "H -1.430 -1.905 0.992", "H -0.487 -1.791 2.996", "H -0.565 -0.008 1.808", "H 2.275 -2.218 0.693", "H -0.756 -0.669 -0.524", "H -2.839 -1.562 0.372"], "saddle 3": ["N 0.982 2.410 -0.364", "Si -0.496 1.772 0.256", "F -1.786 1.691 -0.786", "F -1.006 3.315 0.777", "N 0.054 -0.040 -0.746", "Si 0.436 0.012 -2.479", "O 2.089 -1.473 1.089", "O -0.364 -1.361 2.131", "O -0.707 0.984 1.638", "O -2.024 -2.155 0.190", "H 1.266 3.341 -0.069", "H 1.793 1.828 -0.549", "H 0.837 -0.457 -0.219", "H 0.240 -1.333 -3.078", "H -0.444 0.979 -3.165", "H 1.855 0.406 -2.620", "H 1.211 -1.523 1.562", "H -1.475 -1.931 0.992", "H -0.538 -1.500 3.072", "H -0.524 -0.231 1.901", "H 2.215 -2.350 0.698", "H -0.740 -0.672 -0.569", "H -2.873 -1.713 0.341"], "the products' complex": ["N -0.911 -2.802 1.732", "Si -0.354 -1.288 1.139", "F 0.907 -1.269 2.305", "F -1.670 -1.259 -0.013", "N -0.354 -0.312 -2.553", "Si -0.329 1.423 -2.454", "O -0.902 0.195 1.779", "O 2.608 0.903 0.252", "O 0.788 -1.143 -0.092", "O 0.898 2.215 2.087", "H -1.235 -0.768 -2.310", "H -0.417 -3.329 2.444", "H -1.671 -3.319 1.303", "H -1.266 2.114 -3.384", "H 1.047 1.874 -2.770", "H -0.694 1.808 -1.071", "H -1.682 0.527 1.311", "H 0.214 1.502 1.992", "H 2.105 1.462 0.882", "H 2.005 0.133 0.114", "H 0.409 -0.942 -0.984", "H 0.489 3.004 1.703", "H 0.013 -0.729 -3.411"], "saddle 4": ["N -0.852 1.660 2.064", "Si 0.566 0.823 1.687", "F 1.765 1.827 1.260", "F 1.108 0.369 3.162", "N 0.609 -0.621 0.808", "Si 1.562 -2.031 1.120", "O -2.651 0.642 -1.149", "O -0.200 1.904 -0.707", "O -0.900 -1.153 -1.593", "O 1.055 0.187 -2.575", "H -1.365 1.399 2.903", "H -1.460 2.044 1.348", "H 0.005 -0.732 -0.032", "H 2.911 -1.654 1.613", "H 1.696 -2.791 -0.147", "H 0.961 -2.940 2.135", "H -2.028 -0.150 -1.374", "H -3.088 0.873 -1.982", "H 0.348 1.417 -1.362", "H -1.111 1.580 -0.891", "H -1.115 -2.056 -1.861", "H 0.312 -0.436 -2.238", "H 1.871 -0.161 -2.188"], "intermediate 3": ["N 1.474 -1.345 -1.970", "Si 0.103 -1.363 -0.953", "F 0.351 -2.997 -0.520", "F -1.361 -1.728 -1.626", "N 0.029 -0.886 0.709", "Si 0.235 -1.897 2.090", "O 1.230 2.254 -0.425", "O -2.335 1.461 -0.366", "O -0.251 0.420 -1.511", "O -0.707 2.680 1.148", "H 2.113 -2.131 -2.028", "H 1.759 -0.552 -2.535", "H -0.126 0.099 0.915", "H 0.128 -1.023 3.289", "H -0.801 -2.958 2.213", "H 1.559 -2.573 2.141", "H 1.977 1.876 0.062", "H -1.715 1.988 0.296", "H -2.814 2.130 -0.875", "H 0.421 1.102 -1.165", "H -1.138 0.782 -1.174", "H 0.485 2.443 0.291", "H -0.617 2.218 1.993"], "saddle 5": ["N -0.821 1.607 2.163", "Si 0.481 0.918 1.299", "F 1.741 1.899 0.865", "F 1.289 0.474 2.741", "N 0.598 -0.696 0.685", "Si 1.272 -2.060 1.491", "O -2.312 0.111 -1.032", "O -0.348 1.514 -0.294", "O -0.670 -1.177 -2.284", "O 0.948 0.843 -2.515", "H -1.622 2.054 1.729", "H -0.914 1.508 3.169", "H 0.214 -0.891 -0.240", "H 2.723 -1.922 1.793", "H 1.115 -3.228 0.582", "H 0.592 -2.394 2.771", "H -1.601 -0.528 -1.678", "H -2.887 0.596 -1.641", "H 0.234 1.392 -1.102", "H -1.223 1.000 -0.552", "H -1.027 -1.558 -3.098", "H 0.368 0.003 -2.514", "H 1.849 0.535 -2.339"], "intermediate 4": ["N -1.743 -0.780 -0.785", "Si -0.570 0.263 0.528", "F 0.197 1.227 1.733", "F -1.743 -0.154 1.626", "N -0.839 1.681 -0.435", "Si -0.310 3.279 -0.057", "O 0.619 -0.798 0.312", "O 2.931 -0.530 1.498", "O 1.405 -1.255 -2.172", "O 0.067 -3.368 0.539", "H -2.699 -0.425 -0.877", "H -1.336 -0.805 -1.724", "H -1.324 1.588 -1.325", "H 1.165 3.408 0.083", "H -0.727 4.151 -1.190", "H -0.922 3.837 1.178", "H 2.020 -0.594 1.062", "H 2.892 0.276 2.032", "H -1.814 -1.754 -0.478", "H 1.300 -2.209 -2.293", "H 1.101 -1.084 -1.229", "H 0.277 -2.385 0.488", "H 0.056 -3.570 1.485"]}, "run_times": ["search by a learned potential (OrbMol-v2) plus a model of solvation, 3 runs (11 to 23 atoms): 94 to 1,849 s each on 16 vCPUs (AMD EPYC).", "convergence of saddles, with the descents to their ends, by B3LYP-D4 in C-PCM water, in PySCF, 15 runs (23 atoms): 165 to 1,107 s each on 8 vCPUs (AMD EPYC, Intel Xeon).", "relaxation of the lowest candidates by B3LYP-D4 in C-PCM water, in PySCF, 7 runs (23 atoms): 58 to 425 s each on 8 vCPUs (AMD EPYC, Intel Xeon).", "vibrations by B3LYP-D4 in C-PCM water, in PySCF, 11 runs (23 atoms): 418 to 656 s each on 16 vCPUs (AMD EPYC).", "relaxation of the lowest candidates by B3LYP-D4 in C-PCM water, in PySCF, 5 runs (3 to 12 atoms): 17 to 123 s each on 4 vCPUs (AMD EPYC).", "vibrations by B3LYP-D4 in C-PCM water, in PySCF, 5 runs (3 to 12 atoms): 7 to 238 s each on 4 vCPUs (AMD EPYC).", "search by a learned potential (OrbMol-v2) plus a model of solvation, 3 runs (3 to 8 atoms): 10 to 170 s each on 4 vCPUs (AMD EPYC).", "def2-TZVPD single points in PySCF, in four functionals in SMD water, and in ωB97M-V also in C-PCM and a vacuum, 16 runs (3 to 23 atoms): 18 to 761 s each on 4 vCPUs (AMD EPYC, Intel Xeon)."]}